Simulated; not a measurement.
{"formula": "C12H9BrN2O2S", "space_group": "P-1", "property": "spin–orbit splittings at the band edges", "method": {"name": "r²SCAN with spin–orbit coupling", "program": "dft", "known_error": "In our tests on 11 semiconductors with no atom heavier than tellurium, r²SCAN's split-off energies were typically 5% under the measured ones (in Carrier and Wei, arXiv:cond-mat/0403409), while its gaps are usually too narrow, and its spin splittings have had only one test against measurement (Sakano et al., arXiv:1205.3005)."}, "notes": ["The bands, and so the gap, were made self-consistent with spin–orbit coupling, with no atom moved.", "The crystal has an inversion, which with time reversal keeps every level twofold, so no band's spins are split.", "Coordinates of k are in the reciprocal axes of the conventional cell.", "The remaining notes are on the crystal's structure and ground state.", "In a crystal of molecules, the gap in r²SCAN+rVV10 was typically 35 to 45% narrower than by G₀W₀ in our tests."], "values": {"r²SCAN_gap_without_the_coupling_eV": 2.72, "r²SCAN_gap_with_the_coupling_eV": 2.72, "valence_top_at": "zone-boundary point k = (0, 0.5, 0)", "conduction_bottom_at": "near k = (0.38, −0.33, 0.46)", "valence_spin_splitting_meV": 0, "valence_spin_splitting_coefficient_α_eV_Å": 0, "conduction_spin_splitting_meV": 0, "conduction_spin_splitting_coefficient_α_eV_Å": 0}, "structure": {"cell": {"a": 7.267, "b": 7.972, "c": 10.074, "alpha": 99.19, "beta": 88.73, "gamma": 91.43}, "sites": [["C", "2i", 0.0018, 0.1367, 0.3813], ["C", "2i", 0.0226, 0.1821, 0.1484], ["C", "2i", 0.0447, 0.5907, 0.3187], ["C", "2i", 0.0499, 0.743, 0.0839], ["C", "2i", 0.0804, 0.8543, 0.7393], ["C", "2i", 0.1034, 0.3536, 0.8827], ["C", "2i", 0.1058, 0.4243, 0.765], ["C", "2i", 0.1911, 0.1629, 0.3965], ["C", "2i", 0.1947, 0.6872, 0.2851], ["C", "2i", 0.1976, 0.7663, 0.1729], ["C", "2i", 0.2137, 0.2052, 0.165], ["C", "2i", 0.2963, 0.1972, 0.2875], ["H", "2i", 0.046, 0.5265, 0.4053], ["H", "2i", 0.0837, 0.8885, 0.5345], ["H", "2i", 0.2061, 0.8585, 0.9575], ["H", "2i", 0.2279, 0.8741, 0.7492], ["H", "2i", 0.2262, 0.4985, 0.7423], ["H", "2i", 0.2543, 0.1565, 0.4918], ["H", "2i", 0.3349, 0.4931, 0.9582], ["H", "2i", 0.317, 0.8407, 0.1496], ["H", "2i", 0.4437, 0.219, 0.2951], ["O", "2i", 0.3557, 0.0889, 0.9312], ["O", "2i", 0.471, 0.6858, 0.919], ["N", "2i", 0.0762, 0.8115, 0.9661], ["N", "2i", 0.2511, 0.3922, 0.9716], ["S", "2i", 0.355, 0.2413, 0.0302], ["Br", "2i", 0.4075, 0.7058, 0.3938]], "relaxed_in": "r²SCAN+rVV10", "starting_structure": "a measured one from the Crystallography Open Database"}, "ground_state": {"method": "r²SCAN+rVV10", "program": "dft", "energy_above_hull_meV_per_atom": 297, "magnetic_order": "none"}, "notes_on_the_results": {"notes": ["Without the coupling, neither edge is a threefold level that lies clear of the other bands, so no split-off energy is given.", "The remaining notes are on the crystal's structure and ground state.", "Its volume ends 6% smaller than in the measured structure from which it began. The calculation leaves out thermal and zero-point expansion."]}, "run_times": {"this_property": ["r²SCAN single point, 2 runs (54 atoms): 12 s (18 k-points) and 26 s (72 k-points) on 16 vCPUs (Intel Xeon).", "r²SCAN single point with band energies, 2 runs (54 atoms, 18 k-points): 18 s (bands at 68 k-points) and 20 s (bands at 81 k-points) on 16 vCPUs (AMD EPYC).", "r²SCAN+SOC single point with band energies (54 atoms, 18 k-points, with a search for the band edges over many further k-points): 18 s on 16 vCPUs (AMD EPYC).", "Together these used 25 vCPU-minutes."]}}